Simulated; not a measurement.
{"formula": "Li2TiS3", "space_group": "C2/m", "property": "refractive index and optical absorption", "method": {"name": "r²SCAN by independent particles, moved to HSE06's gap, without excitons, local fields, phonons or spin–orbit coupling", "program": "dft", "known_error": "In our tests on 54 crystals with direct gaps over 1.2 eV, it missed the refractive index measured below the gap by 3% on average, while Abbe numbers were about a quarter too high, and absorption near the edge was often only half the measured."}, "notes": ["The onsets share the error of HSE06's gap. In our tests on 150 semiconductors to which it gave 1 to 4 eV, HSE06 missed the measured gap by 0.3 eV on average, and was up to about 1 eV too narrow in ionic ones.", "Coordinates of k are in the reciprocal axes of the conventional cell."], "structure": {"cell": {"a": 6.175, "b": 10.696, "c": 6.315, "beta": 109.22}, "sites": [["Li", "2a", 0, 0, 0], ["Li", "2d", 0, 0.5, 0.5], ["Li", "4g", 0, 0.3371, 0], ["Ti", "4h", 0, 0.1679, 0.5], ["S", "4i", 0.2254, 0, 0.7343], ["S", "8j", 0.2455, 0.1764, 0.2673]], "relaxed_in": "r²SCAN", "starting_structure": "a calculated one from the Alexandria database"}, "values": {"refractive_index_at_long_wavelengths": 2.94, "electronic_permittivity": 8.64, "refractive_index_at_589_nm": 4.43, "refractive_index_at_589_nm_by_polarisation": {"perpendicular to the ab plane": 3.54, "along a": 4.8, "along b": 4.84}, "birefringence_at_long_wavelengths": 0.325, "birefringence_at_589_nm": 1.3, "abbe_number": null, "onset_of_direct_absorption_at_1_per_μm_eV": 1.97, "onset_above_band_gap_eV": 0.34, "onset_of_direct_absorption_at_10_per_μm_eV": 2.08, "direct_absorption_at_589_nm_per_μm": 14, "efficiency_of_an_ideal_solar_cell_0.5_μm_thick_by_direct_absorption_percent": 18.9}, "ground_state": {"method": "r²SCAN", "program": "dft", "energy_above_hull_meV_per_atom": 0, "magnetic_order": "none"}, "notes_on_the_results": {"notes": ["Every transition is moved up by 0.62 eV, which makes the least direct gap 1.77 eV, as in HSE06. The band gap in HSE06 is 1.63 eV, and without phonons nothing is absorbed between the two.", "The transition across r²SCAN's least direct gap, at the zone-boundary point k = (0, 1, 0), is forbidden or nearly so: its Kane energy 2|p|²/m is under 0.01 eV. The first transition at that point whose mean Kane energy is 1 eV or more lies 1.51 eV higher.", "Some polarisation reaches 1 per μm at 1.94 eV, and at 2.05 eV all of them do, a spread of 0.11 eV. The first polarisation lies at 14° from a and the last nearly perpendicular to the ab plane, 81° apart.", "Up to 9 eV, the mean ε₂, smoothed by 0.1 eV, has peaks of 12 at 2.3 eV, 9.6 at 3.3 eV and 9.9 at 4.9 eV.", "Light of 589 nm lies above the direct gap, so the index there is the real part of a complex one, which we haven't tested and which can change fast with the wavelength. The mean index doesn't rise from 656 nm to 486, where it is 3.70 and 2.75, so it has no Abbe number.", "Sunlight (AM1.5G) offers 24.6 mA/cm² above the band gap of 1.63 eV, of which a film 500 nm thick on a mirror, with no reflection at its front, absorbs 15.5 by direct transitions. With only the radiative loss of a perfect absorber with that gap, a film's efficiency would be 18.9%.", "The remaining notes are on the crystal's structure and ground state.", "At its size, the gap in r²SCAN is typically 20 to 40% too narrow, by our tests, and can be under half the real one."]}, "run_times": {"this_property": ["HSE06 single point with band energies (12 atoms, 84 k-points, bands at 5 k-points): 11 s on 16 vCPUs (AMD EPYC).", "r²SCAN single point with independent-particle optics (12 atoms, 100 k-points, 87 bands, k·p interpolation between the k-points): 70 s on 4 vCPUs (Intel Xeon).", "r²SCAN single point with independent-particle optics (12 atoms, 100 k-points, 1 k-point for the optics, 27 empty bands): 13 s on 4 vCPUs (Intel Xeon).", "Together these used 8.5 vCPU-minutes."]}}